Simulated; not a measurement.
{"material": "amorphous SiO₂/largely crystalline HfO₂ with an oxide layer of 75% W and 25% Y", "family": "dipole layers between amorphous silica and largely crystalline hafnia", "design": {"dopant": "Y", "codopant": "W", "share": 75}, "added_cations_1e14_per_cm2": {"W": 5.44, "Y": 1.81}, "method": "Learned potentials made this structure. NEP89 quenched the two films, and PET-MAD relaxed them, and then, with every mass set to 25 u, melted the middle of the stack at 5000 K, held it at 3200 K for 4.5 ps, cooled it to 1400 K in 9 ps and then to 100 K, and relaxed it. r²SCAN at 500 eV (PAW, Γ point, dipole correction) then relaxed it for up to 12 steps, towards 0.12 eV/Å. Atoms tagged 0 stayed where the potentials put them, and those tagged 2 moved as one body. The undoped stacks' and crystalline oxides' values were calculated beforehand in the DFT code, with the same PAW files. A threshold shift is the vacuum step of a blank, which is the same stack with a layer of HfO₂, less this stack's.", "check_against_measurements": "This method missed its check: for six elements, differences between mean shifts were 0.32 V off, where 0.25 was allowed and predicting no change gives 0.44. That supports a large change's direction, and not its size. The other quantities are unchecked. No measured shift was compared for W. Measured with Y alone, in other stacks: −0.14 V for 0.1 nm of its oxide, and −0.22 V for 0.7 nm (Zheng et al., IEEE Transactions on Electron Devices, 2022).", "limits": "There is no silicon channel, gate metal or fixed charge, and the layer was put at the interface by hand. The potentials have no explicit long-range electrostatics. PET-MAD's energies favour large dipoles more than r²SCAN's do, so it probably exaggerates differences between layers. The slab's free faces can set its gap. The melt's height is fixed by an assumed volume for each oxide, which the added thickness mostly repeats.", "note": "This is one small glass. Its step scatters from glass to glass by 0.6 to 1.2 V, depending on the layer, so only the mean of many is a prediction. A state's shares are as the DFT code divides it among the atoms, and another division would give other shares.", "zero_of_the_shifts": "The blank only adds HfO₂ to HfO₂, which should shift nothing, yet its vacuum step lies 0.26 ± 0.05 V from that of the stack with no layer, for an unknown cause. So the zero of these shifts is unsure by about that much, and those from the blank were mostly more negative than the measured ones. This layer's mean shift is negative from the blank and positive from the stack with no layer, so the calculation doesn't show which way it moves a threshold.", "threshold_shift_of_all_cells_V": {"mean": -0.235, "standard_error": 0.076, "cells": 127, "mean_from_the_stack_with_no_layer": 0.027}, "r2SCAN": {"vacuum_step_hafnia_less_silica_eV": -1.295, "slab_gap_eV": 2.786, "highest_filled_state_shares": {"O": 0.95, "Si": 0.0, "Hf": 0.05, "W": 0.0, "Y": 0.0}, "lowest_empty_state_shares": {"O": 0.36, "Si": 0.0, "Hf": 0.04, "W": 0.59, "Y": 0.01}, "threshold_shift_V": -0.629, "largest_force_left_eV_per_angstrom": 0.081, "dopants": {"W": {"effective_coordination_number": 4.44, "oxygen_bond_angstrom": 1.829, "share_of_its_oxygens_on_Si": 0.04, "share_of_its_oxygens_on_Hf": 0.75}, "Y": {"effective_coordination_number": 5.72, "oxygen_bond_angstrom": 2.256, "share_of_its_oxygens_on_Si": 0.42, "share_of_its_oxygens_on_Hf": 0.08}}, "Si_O_Si_bridges": 46, "oxygens_on_one_Si": 4, "O_O_bonds": 0}, "structure_from_the_learned_potentials": {"cell_angstrom": [10.5, 10.5, 30.0], "elements": "O O O O O Si O Si O O O O Si O Si O Si O Si O O O O Si O Si Si Si O Si O O O Si O Si Si O Si Si O O Si O O Si O Si O O O O O O O Si Si O O O O Si O O O O O O Si O O Si O O O O Hf O Hf Hf Hf Hf O O O O O O O Hf O O O O O O Hf O Hf Hf O O O O O O Hf O O O O Hf O Hf O O O Hf O Hf O O O O Hf O O O O O Hf Hf Hf O O Hf Hf O O Hf O Hf Hf Hf O W O O W O W O O O O W O O Y O O O O O O W O O O W O Y O", "tags": "11101000101010011001111111101001000111111101001000110011101000000100001011211122222121222121112122121111212211212121222222112212221211111211211211111111111111111111111111111", "positions_angstrom": [[4.015, 2.003, 9.911], [2.661, 7.714, 9.729], [5.946, 5.553, 11.486], [7.817, 4.798, 7.823], [0.41, 4.325, 11.83], [1.522, 1.25, 6.072], [5.402, 3.393, 7.566], [4.64, 0.647, 6.204], [6.137, 10.027, 12.865], [2.52, 8.545, 5.252], [4.178, 4.699, 9.603], [1.077, 5.396, 6.553], [4.378, 0.566, 9.24], [9.558, 6.74, 7.784], [8.636, 4.002, 6.667], [9.493, 1.04, 9.298], [3.047, 7.652, 11.312], [3.071, 0.876, 5.958], [10.462, 2.067, 8.426], [4.326, 8.541, 11.744], [10.089, 8.579, 13.329], [7.647, 6.643, 9.779], [4.044, 0.793, 12.215], [9.902, 5.416, 11.225], [10.31, 1.701, 11.708], [0.26, 8.377, 11.921], [4.969, 10.009, 11.77], [1.106, 8.886, 5.97], [8.463, 5.341, 11.971], [4.436, 5.568, 5.571], [0.708, 10.421, 5.51], [0.78, 2.879, 9.589], [4.964, 9.688, 5.57], [10.241, 6.297, 6.365], [1.336, 2.779, 5.467], [7.256, 0.727, 12.996], [4.477, 5.022, 11.149], [8.232, 0.326, 11.75], [3.721, 2.206, 11.504], [9.587, 0.514, 10.873], [3.377, 6.094, 11.652], [9.646, 4.992, 9.683], [2.011, 4.146, 6.099], [10.385, 9.597, 10.88], [1.316, 8.785, 7.596], [4.153, 4.334, 8.051], [2.207, 2.541, 11.829], [5.995, 3.208, 6.042], [0.04, 7.7, 5.587], [4.352, 5.691, 7.192], [10.425, 6.937, 11.226], [7.774, 0.201, 14.512], [7.597, 3.036, 5.936], [9.241, 5.176, 5.698], [2.993, 10.221, 9.154], [0.78, 2.879, 11.203], [7.334, 6.397, 11.389], [9.753, 3.099, 7.408], [7.334, 7.644, 12.344], [5.626, 4.54, 5.177], [3.855, 8.33, 7.491], [4.02, 8.399, 5.861], [4.667, 7.1, 5.125], [5.421, 1.825, 5.438], [1.115, 1.322, 7.617], [5.426, 10.331, 10.237], [2.792, 3.655, 7.452], [5.012, 0.698, 7.788], [2.661, 8.774, 8.514], [3.067, 4.83, 5.057], [4.484, 3.596, 11.988], [8.626, 5.834, 8.753], [3.53, 10.373, 18.971], [5.769, 3.268, 21.119], [2.203, 2.013, 24.942], [4.219, 5.365, 19.496], [3.706, 9.319, 20.758], [7.063, 7.604, 19.16], [7.452, 8.411, 24.514], [2.201, 5.824, 23.419], [0.452, 8.412, 24.517], [0.452, 3.16, 24.517], [7.452, 6.938, 23.126], [9.195, 0.251, 21.298], [0.451, 9.662, 22.932], [9.365, 8.165, 20.941], [0.453, 1.689, 23.127], [5.703, 7.266, 24.941], [0.453, 4.412, 22.934], [0.385, 4.206, 17.462], [9.2, 9.705, 24.888], [1.88, 8.173, 20.829], [2.261, 5.578, 21.355], [9.073, 5.401, 17.423], [9.201, 2.013, 24.94], [2.606, 3.951, 17.068], [3.953, 8.41, 24.518], [7.451, 1.688, 23.126], [6.089, 1.697, 19.891], [5.701, 5.824, 23.419], [4.274, 2.684, 19.182], [2.244, 2.823, 20.823], [5.991, 5.828, 21.194], [0.139, 7.651, 18.812], [2.202, 7.264, 24.943], [9.212, 5.491, 21.185], [5.701, 0.575, 23.416], [9.202, 7.264, 24.942], [5.426, 0.36, 21.2], [5.483, 0.032, 16.35], [3.95, 4.41, 22.936], [0.354, 9.528, 20.87], [7.451, 9.661, 22.931], [2.124, 1.477, 19.424], [3.95, 9.66, 22.933], [9.013, 2.969, 17.375], [2.199, 9.706, 24.891], [2.201, 0.575, 23.417], [0.452, 6.938, 23.128], [9.202, 0.576, 23.416], [5.702, 2.015, 24.941], [5.701, 4.456, 24.893], [5.608, 8.289, 21.079], [0.395, 0.163, 19.214], [7.452, 3.16, 24.517], [3.952, 1.688, 23.128], [1.861, 8.297, 12.16], [3.952, 6.937, 23.13], [7.45, 4.411, 22.934], [2.199, 4.455, 24.894], [7.53, 4.41, 20.767], [9.202, 5.825, 23.418], [7.631, 9.184, 20.855], [6.586, 1.852, 17.855], [8.078, 2.585, 20.077], [3.428, 10.102, 16.852], [3.711, 4.036, 20.957], [9.201, 4.454, 24.89], [2.195, 0.24, 21.206], [9.225, 1.337, 18.877], [5.702, 9.706, 24.89], [0.553, 6.349, 20.546], [4.4, 4.24, 17.859], [3.952, 3.16, 24.518], [7.294, 2.483, 15.529], [7.723, 4.262, 16.968], [2.701, 0.637, 15.181], [7.483, 0.075, 19.476], [7.095, 0.902, 16.349], [2.756, 1.504, 17.378], [2.497, 2.384, 15.695], [6.722, 7.856, 15.692], [3.951, 8.394, 15.711], [1.0, 6.137, 16.509], [6.704, 2.2, 12.971], [5.515, 6.939, 19.703], [1.706, 9.004, 16.904], [4.104, 7.953, 19.221], [8.192, 8.473, 14.113], [0.506, 2.496, 18.621], [0.843, 2.987, 15.509], [8.607, 0.308, 17.136], [3.808, 3.115, 14.744], [5.756, 4.038, 16.487], [6.862, 4.692, 18.71], [5.156, 7.095, 15.788], [5.037, 6.36, 17.439], [7.691, 4.969, 15.322], [9.502, 8.175, 16.129], [0.423, 7.73, 17.049], [0.832, 5.109, 19.111], [5.94, 3.82, 14.153], [4.94, 5.929, 14.488]]}, "structure_after_r2SCAN": {"cell_angstrom": [10.5, 10.5, 30.0], "elements": "O O O O O Si O Si O O O O Si O Si O Si O Si O O O O Si O Si Si Si O Si O O O Si O Si Si O Si Si O O Si O O Si O Si O O O O O O O Si Si O O O O Si O O O O O O Si O O Si O O O O Hf O Hf Hf Hf Hf O O O O O O O Hf O O O O O O Hf O Hf Hf O O O O O O Hf O O O O Hf O Hf O O O Hf O Hf O O O O Hf O O O O O Hf Hf Hf O O Hf Hf O O Hf O Hf Hf Hf O W O O W O W O O O O W O O Y O O O O O O W O O O W O Y O", "tags": "11101000101010011001111111101001000111111101001000110011101000000100001011211122222121222121112122121111212211212121222222112212221211111211211211111111111111111111111111111", "positions_angstrom": [[3.981, 2.009, 9.888], [2.637, 7.706, 9.719], [5.916, 5.533, 11.495], [7.817, 4.798, 7.823], [0.359, 4.296, 11.85], [1.522, 1.25, 6.072], [5.402, 3.393, 7.566], [4.64, 0.647, 6.204], [6.12, 10.038, 12.817], [2.52, 8.545, 5.252], [4.164, 4.716, 9.592], [1.077, 5.396, 6.553], [4.362, 0.573, 9.228], [9.558, 6.74, 7.784], [8.636, 4.002, 6.667], [9.482, 1.035, 9.262], [3.027, 7.65, 11.297], [3.071, 0.876, 5.958], [10.462, 2.067, 8.426], [4.317, 8.532, 11.708], [10.081, 8.672, 13.298], [7.617, 6.624, 9.76], [4.004, 0.778, 12.179], [9.878, 5.411, 11.242], [10.274, 1.665, 11.687], [0.256, 8.395, 11.909], [4.943, 10.004, 11.737], [1.106, 8.886, 5.97], [8.42, 5.324, 11.948], [4.436, 5.568, 5.571], [0.708, 10.421, 5.51], [0.763, 2.879, 9.598], [4.964, 9.688, 5.57], [10.241, 6.297, 6.365], [1.336, 2.779, 5.467], [7.23, 0.758, 12.863], [4.44, 5.027, 11.134], [8.198, 0.285, 11.641], [3.678, 2.195, 11.478], [9.579, 0.483, 10.818], [3.34, 6.091, 11.637], [9.65, 5.011, 9.69], [2.011, 4.146, 6.099], [10.398, 9.58, 10.822], [1.316, 8.785, 7.596], [4.153, 4.334, 8.051], [2.168, 2.517, 11.829], [5.995, 3.208, 6.042], [0.04, 7.7, 5.587], [4.352, 5.691, 7.192], [10.395, 6.93, 11.282], [7.789, 0.294, 14.373], [7.597, 3.036, 5.936], [9.241, 5.176, 5.698], [2.983, 10.219, 9.158], [0.738, 2.86, 11.211], [7.303, 6.386, 11.364], [9.753, 3.099, 7.408], [7.313, 7.656, 12.28], [5.626, 4.54, 5.177], [3.855, 8.33, 7.491], [4.02, 8.399, 5.861], [4.667, 7.1, 5.125], [5.421, 1.825, 5.438], [1.115, 1.322, 7.617], [5.417, 10.342, 10.217], [2.792, 3.655, 7.452], [5.012, 0.698, 7.788], [2.661, 8.774, 8.514], [3.067, 4.83, 5.057], [4.429, 3.595, 11.946], [8.626, 5.834, 8.753], [3.459, 10.426, 18.715], [5.668, 3.272, 20.89], [2.096, 1.983, 24.707], [4.108, 5.425, 19.252], [3.627, 9.356, 20.517], [6.997, 7.62, 18.947], [7.346, 8.38, 24.28], [2.094, 5.794, 23.185], [0.345, 8.381, 24.283], [0.346, 3.13, 24.282], [7.346, 6.907, 22.892], [9.1, 0.232, 21.055], [0.345, 9.632, 22.698], [9.293, 8.152, 20.725], [0.346, 1.659, 22.892], [5.596, 7.235, 24.706], [0.346, 4.382, 22.7], [0.286, 4.258, 17.241], [9.093, 9.674, 24.653], [1.807, 8.186, 20.619], [2.154, 5.571, 21.12], [8.972, 5.463, 17.191], [9.094, 1.983, 24.706], [2.499, 4.011, 16.851], [3.846, 8.38, 24.283], [7.344, 1.658, 22.892], [5.98, 1.705, 19.669], [5.595, 5.794, 23.184], [4.193, 2.739, 18.928], [2.179, 2.836, 20.58], [5.867, 5.825, 20.964], [0.101, 7.714, 18.622], [2.095, 7.234, 24.708], [9.101, 5.487, 20.968], [5.594, 0.545, 23.182], [9.095, 7.233, 24.708], [5.285, 0.362, 20.961], [5.406, 0.122, 16.104], [3.843, 4.38, 22.701], [0.283, 9.53, 20.624], [7.345, 9.631, 22.696], [2.036, 1.507, 19.176], [3.843, 9.63, 22.699], [8.933, 3.037, 17.179], [2.093, 9.675, 24.656], [2.094, 0.545, 23.183], [0.346, 6.908, 22.893], [9.095, 0.545, 23.181], [5.595, 1.984, 24.707], [5.594, 4.426, 24.658], [5.529, 8.283, 20.877], [0.303, 0.201, 18.986], [7.345, 3.13, 24.283], [3.845, 1.658, 22.893], [1.854, 8.302, 12.151], [3.845, 6.907, 22.896], [7.343, 4.381, 22.699], [2.092, 4.425, 24.659], [7.428, 4.411, 20.542], [9.095, 5.794, 23.183], [7.562, 9.176, 20.617], [6.503, 1.915, 17.653], [7.977, 2.602, 19.866], [3.347, 10.18, 16.58], [3.619, 4.074, 20.711], [9.095, 4.423, 24.656], [2.098, 0.251, 20.965], [9.144, 1.377, 18.67], [5.596, 9.676, 24.656], [0.44, 6.369, 20.349], [4.308, 4.294, 17.629], [3.845, 3.13, 24.284], [7.237, 2.566, 15.345], [7.63, 4.316, 16.752], [2.58, 0.71, 14.935], [7.368, 0.09, 19.267], [7.029, 0.974, 16.152], [2.679, 1.574, 17.13], [2.385, 2.458, 15.467], [6.639, 7.973, 15.54], [3.863, 8.45, 15.493], [0.922, 6.206, 16.319], [6.659, 2.218, 12.789], [5.438, 6.968, 19.484], [1.634, 9.083, 16.686], [4.039, 7.997, 18.995], [8.159, 8.55, 14.019], [0.43, 2.534, 18.381], [0.734, 3.075, 15.262], [8.526, 0.359, 16.959], [3.731, 3.18, 14.566], [5.67, 4.091, 16.27], [6.764, 4.742, 18.498], [5.092, 7.168, 15.579], [4.984, 6.409, 17.218], [7.597, 5.049, 15.109], [9.413, 8.249, 15.991], [0.363, 7.802, 16.859], [0.683, 5.148, 18.895], [5.904, 3.89, 13.968], [4.904, 6.003, 14.274]]}, "run_times": ["melt and quench of 2 cells with the learned potential PET-MAD, 64 runs (173 atoms): 2,105 to 6,368 s each on 4 vCPUs (AMD EPYC, Intel Xeon).", "r²SCAN relaxation, 128 runs (173 atoms): 142 to 796 s each on 16 vCPUs (AMD EPYC, Intel Xeon).", "HSE06 single point, 4 runs (173 atoms): 520 to 941 s each on 16 vCPUs (AMD EPYC, Intel Xeon)."]}